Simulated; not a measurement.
{"material": "amorphous Si₆₂Sr₃₈ oxynitride with 37% N", "family": "silicate glasses and oxynitrides", "design": {"base": "Si", "second": "Sr", "second_percent": 38, "third": null, "third_percent": 0, "fourth": null, "fourth_percent": 0, "nitrogen": 37}, "nominal_atomic_percent": {"N": 21.37, "O": 36.39, "Si": 26.19, "Sr": 16.05}, "method": "One cell of this glass, which learned potentials quenched from the melt and DFT then relaxed. One cell's values scatter about the glass's. Springs kept the hot anions from pairing. So fast a quench leaves more disorder than a real glass has, and the composition may really crystallise or unmix. VASP then calculated the cells in r²SCAN+rVV10 at one k-point, without spin. A cell counts as relaxed if no force is over 0.15 eV/Å. A learned potential proposes how the ions follow a strain or a field, and directions in which it slides are pinned. That can leave one cell's modulus a fifth too high. The moduli are Voigt's averages, an upper bound. Neighbours are counted within 1.32 times the cation's usual distance to its three nearest anions, and their means are over the cations. The mean bond length averages each kind of bond's median. The formation energy is from the elements' crystals and molecules, whose runs had their own cutoff and k-meshes, with no correction. The electrons' responses are plain r²SCAN's. The spectrum is of independent electrons on a finer mesh, with the empty bands raised by HSE06's shift. Tauc's line is fitted where α is 30,000 to 200,000 per cm, and no gap is given where it ends well below the cells' lowest transitions. The index is at 633 nm, from ε∞ in a finite field, with that spectrum's dispersion.", "check_against_measurements": {"summary": "Against measurements on dense films and bulk glasses of oxides and oxynitrides, this method's mean error, and its root-mean-square error in a change, were: density 1% low and 5% (45 cases); Young's modulus 18% low and 21% (29 cases); index 1% high and 3% (34 cases); dielectric constant κ 3% low and 37% (76 cases); Tauc gap 13% low and 23% (31 cases, and 1 with no value). Over amorphous materials of all sorts, they were 1% high and 2% for 50 bond lengths, and 1% high and 13% for 53 coordination numbers. No formation energy or thermal conductivity was compared.", "properties": {"density": {"bar": "met", "least_change_taken_as_resolved": "12%"}, "Young's modulus": {"bar": "missed, with an error in a change of 21% (23% among films), against a bar of 11% and 64% for predicting no change", "least_change_taken_as_resolved": "26%"}, "refractive index": {"bar": "missed, with an error in a change of 4.1% among films, against a bar of 3.5% and 19% for predicting no change", "least_change_taken_as_resolved": "7%"}, "dielectric constant κ": {"bar": "missed, with an error in a change of 37% (45% among films), against a bar of 15% and 90% for predicting no change", "least_change_taken_as_resolved": "57%"}, "Tauc gap": {"bar": "missed, with an error in a change of 23%, against a bar of 9% and 39% for predicting no change", "least_change_taken_as_resolved": "26%"}, "mean bond length": {"bar": "missed, with an error in a change of 2.7% among films, against a bar of 2% and 22% for predicting no change", "least_change_taken_as_resolved": "4%"}, "mean coordination number": {"bar": "missed, with an error in a change of 13% (15% among films), against a bar of 10% and 69% for predicting no change", "least_change_taken_as_resolved": "17%"}}}, "atoms_in_the_cell": {"N": 22, "O": 38, "Si": 27, "Sr": 17}, "density_g_per_cm3": 3.601, "youngs_modulus_gpa": 97.903, "mean_coordination": 5.114, "mean_bond_length_angstrom": 2.181, "formation_energy_ev_per_atom": -2.459, "static_dielectric_constant": 10.58, "refractive_index": 1.778, "tauc_gap_ev": 4.997, "bulk_modulus_gpa": 71.225, "shear_modulus_gpa": 38.517, "electronic_dielectric_constant": 3.089, "hse06_gap_between_levels_at_gamma_ev": 4.402, "failures": [], "structure_from_the_learned_potential": {"cubic_cell_side_angstrom": 11.367, "positions_angstrom": {"N": [[10.1, 1.637, 4.324], [5.143, 5.344, 1.828], [2.112, 3.882, 8.14], [9.475, 0.049, 8.12], [7.433, 0.89, 9.971], [11.008, 4.14, 3.269], [10.039, 4.554, 7.525], [1.464, 6.93, 1.172], [8.278, 8.013, 10.816], [7.041, 10.272, 0.585], [7.365, 4.253, 8.363], [4.935, 11.214, 11.028], [6.943, 5.58, 0.104], [6.506, 9.643, 9.112], [9.517, 2.704, 9.595], [7.175, 6.908, 8.893], [10.449, 6.129, 5.237], [3.146, 10.204, 9.146], [9.009, 8.816, 2.018], [10.824, 10.861, 2.654], [9.395, 5.46, 10.105], [4.76, 10.938, 2.534]], "O": [[9.02, 8.712, 8.259], [3.916, 3.792, 6.009], [8.908, 9.886, 5.871], [6.107, 8.33, 5.431], [0.641, 1.359, 8.293], [6.303, 0.861, 4.501], [2.875, 9.128, 0.205], [3.092, 1.565, 9.015], [8.014, 6.03, 6.329], [1.373, 4.582, 5.533], [3.741, 7.912, 6.584], [5.038, 3.655, 10.863], [10.319, 0.754, 10.706], [1.4, 6.195, 3.74], [1.822, 2.219, 5.908], [5.542, 6.076, 7.04], [10.762, 3.001, 0.859], [7.806, 5.845, 2.83], [3.577, 0.454, 4.631], [1.199, 7.683, 9.954], [4.504, 2.389, 3.19], [8.438, 2.973, 2.668], [2.508, 11.198, 6.859], [11.211, 9.358, 7.286], [8.89, 3.878, 5.091], [1.907, 3.834, 1.542], [0.202, 9.247, 0.605], [2.324, 0.263, 0.08], [4.693, 6.357, 4.529], [1.032, 0.049, 4.74], [6.402, 1.345, 1.47], [0.993, 2.793, 10.337], [0.944, 1.732, 2.736], [11.235, 8.131, 2.988], [2.39, 8.571, 3.353], [4.939, 0.589, 7.616], [4.22, 6.125, 10.594], [6.586, 7.802, 1.614]], "Si": [[5.2, 5.175, 0.075], [4.901, 0.881, 3.684], [7.773, 8.783, 0.899], [6.655, 6.13, 1.739], [10.587, 9.36, 2.019], [0.547, 3.193, 2.07], [9.02, 0.944, 9.471], [9.04, 4.245, 8.876], [7.708, 8.508, 9.225], [2.399, 3.704, 6.489], [7.966, 6.339, 10.339], [1.681, 2.423, 8.842], [9.672, 9.947, 7.293], [3.518, 0.15, 8.179], [7.023, 5.752, 7.661], [10.807, 2.341, 10.702], [2.296, 0.75, 5.541], [0.299, 5.259, 4.512], [6.534, 10.864, 10.282], [3.351, 10.58, 10.765], [11.288, 0.718, 3.638], [5.01, 7.174, 5.877], [9.401, 5.128, 6.103], [1.449, 8.215, 0.092], [1.367, 7.478, 2.744], [5.751, 11.253, 1.209], [9.6, 3.142, 3.769]], "Sr": [[4.421, 7.94, 8.993], [8.516, 7.831, 4.536], [4.772, 8.35, 3.082], [8.271, 0.367, 2.914], [2.015, 5.2, 10.698], [6.489, 3.81, 3.979], [10.809, 6.922, 8.368], [3.763, 2.153, 0.806], [1.715, 8.95, 5.819], [9.954, 6.116, 1.471], [5.089, 3.036, 8.278], [3.384, 4.603, 3.579], [0.494, 10.591, 9.425], [2.171, 10.765, 2.287], [10.398, 2.074, 6.794], [7.495, 2.949, 0.143], [6.58, 10.629, 6.525]]}}, "structure_relaxed_by_dft": {"cubic_cell_side_angstrom": 11.342, "positions_angstrom": {"N": [[10.065, 1.632, 4.324], [5.127, 5.304, 1.801], [2.106, 3.873, 8.129], [9.441, 0.073, 8.068], [7.41, 0.902, 9.94], [10.993, 4.129, 3.271], [10.031, 4.572, 7.52], [1.474, 6.904, 1.158], [8.267, 8.015, 10.789], [7.036, 10.264, 0.581], [7.373, 4.235, 8.356], [4.921, 11.212, 11.01], [6.936, 5.584, 0.097], [6.468, 9.622, 9.096], [9.513, 2.697, 9.569], [7.192, 6.886, 8.869], [10.426, 6.139, 5.223], [3.149, 10.171, 9.127], [8.974, 8.782, 2.037], [10.797, 10.836, 2.647], [9.4, 5.437, 10.115], [4.769, 10.917, 2.544]], "O": [[8.976, 8.721, 8.209], [3.932, 3.786, 5.994], [8.89, 9.889, 5.811], [6.065, 8.316, 5.462], [0.649, 1.338, 8.282], [6.282, 0.892, 4.522], [2.87, 9.119, 0.22], [3.102, 1.557, 8.995], [7.983, 6.009, 6.308], [1.381, 4.582, 5.53], [3.672, 7.814, 6.534], [5.052, 3.63, 10.81], [10.288, 0.732, 10.669], [1.408, 6.182, 3.732], [1.831, 2.218, 5.898], [5.517, 6.055, 7.053], [10.738, 2.975, 0.866], [7.777, 5.841, 2.834], [3.558, 0.431, 4.619], [1.202, 7.699, 9.916], [4.463, 2.386, 3.189], [8.41, 2.982, 2.664], [2.494, 11.156, 6.852], [11.176, 9.347, 7.259], [8.884, 3.869, 5.096], [1.903, 3.836, 1.532], [0.198, 9.224, 0.607], [2.301, 0.267, 0.071], [4.759, 6.299, 4.493], [1.016, 0.04, 4.741], [6.387, 1.362, 1.486], [1.002, 2.774, 10.324], [0.95, 1.724, 2.744], [11.206, 8.097, 2.975], [2.387, 8.559, 3.337], [4.931, 0.587, 7.581], [4.213, 6.092, 10.531], [6.554, 7.794, 1.609]], "Si": [[5.2, 5.152, 0.053], [4.882, 0.886, 3.69], [7.754, 8.774, 0.899], [6.625, 6.115, 1.734], [10.552, 9.336, 2.022], [0.549, 3.183, 2.074], [8.993, 0.95, 9.434], [9.045, 4.243, 8.871], [7.681, 8.497, 9.199], [2.411, 3.702, 6.48], [7.975, 6.335, 10.321], [1.69, 2.408, 8.828], [9.639, 9.95, 7.246], [3.514, 0.139, 8.158], [7.009, 5.728, 7.65], [10.791, 2.317, 10.681], [2.284, 0.737, 5.537], [0.302, 5.257, 4.512], [6.512, 10.852, 10.257], [3.348, 10.564, 10.741], [11.253, 0.71, 3.64], [4.987, 7.119, 5.861], [9.387, 5.132, 6.092], [1.453, 8.199, 0.095], [1.367, 7.457, 2.727], [5.746, 11.241, 1.209], [9.577, 3.138, 3.763]], "Sr": [[4.388, 7.908, 8.945], [8.479, 7.816, 4.52], [4.759, 8.355, 3.104], [8.238, 0.353, 2.953], [1.989, 5.191, 10.655], [6.458, 3.816, 4.002], [10.795, 6.94, 8.326], [3.752, 2.163, 0.792], [1.681, 8.913, 5.784], [9.937, 6.07, 1.496], [5.098, 3.018, 8.266], [3.363, 4.59, 3.564], [0.488, 10.548, 9.403], [2.148, 10.751, 2.274], [10.408, 2.096, 6.777], [7.499, 2.946, 0.169], [6.564, 10.609, 6.51]]}}, "run_times": ["melt and quench on the learned potential PET-MAD-S 1.6 (with VASP's single points, to correct its pressure), 6 runs (102 to 104 atoms): 3,918 to 5,183 s each on 4 vCPUs (Intel Xeon).", "r²SCAN+rVV10 relaxation in VASP, 6 runs (102 to 104 atoms): 236 to 2,550 s each on 16 vCPUs (AMD EPYC, Intel Xeon).", "r²SCAN response to a field in VASP, 4 runs (102 to 104 atoms): 689 to 954 s each on 16 vCPUs (Intel Xeon).", "r²SCAN+rVV10 force constants in VASP, 4 runs (102 to 104 atoms): 433 to 852 s each on 16 vCPUs (AMD EPYC, Intel Xeon).", "r²SCAN+rVV10 elastic constants in VASP, 6 runs (102 to 104 atoms): 673 to 1,516 s each on 16 vCPUs (AMD EPYC, Intel Xeon).", "HSE06 levels in VASP, 4 runs (102 to 104 atoms): 178 to 289 s each on 16 vCPUs (AMD EPYC, Intel Xeon).", "r²SCAN optical spectrum in VASP, 4 runs (102 to 104 atoms): 451 to 1,114 s each on 16 vCPUs (AMD EPYC, Intel Xeon)."]}